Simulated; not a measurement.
{"formula": "PrNi2B2C", "space_group": "I4/mmm", "property": "phonon spectrum", "method": {"name": "harmonic phonons by finite displacements in r²SCAN", "program": "Our DFT code for the forces and phonopy 4.13 for the interpolation, with our own scripts for the force constants and sums", "known_error": "In our tests on crystals that r²SCAN makes metals without moments, the entropy at 298 K was typically 2% from the measured one and at worst 13% too low (13 crystals), the highest optical frequency at Γ, without any longitudinal shift, typically 4% and at worst 14% (14), and the zone's boundary wasn't tested."}, "notes": ["The force constants are from frozen waves at 10 distinct wavevectors, on a superlattice that is at least 10 Å across.", "The electrons are smeared by 0.15 eV, which weakens any anomaly that comes from the Fermi surface.", "The sums over the modes are given whether or not the crystal survives to each temperature, and leave out anharmonicity, thermal expansion and the electrons' part.", "The sums also lack the part of the 4f electrons that are held in the core.", "The k-points can move a metal's low modes far: in our tests a denser mesh raised one by half in one metal, and made a large imaginary one real in another.", "An instability that the Fermi surface causes between the calculated wavevectors could be missed, as could a weak one to a uniform strain.", "The Debye temperature is that of a Debye spectrum with the same mean frequency, and can lie far from the usual one, which rests on the sound waves.", "The dispersion's lines are in the reciprocal axes of the conventional cell, and run from Γ up to the wave that doubles the primitive cell. A point with * is interpolated, which is least sure for the lowest branches, and can make a real mode imaginary.", "Wavevectors q are in the reciprocal axes of the conventional cell.", "Our tests of these vibrations against measurement had no crystal with a partly filled 4f shell in the core.", "The remaining notes are on the crystal's structure and ground state.", "Pr is calculated as trivalent, with its 4f electrons held in the core, so their moment and levels are left out. Its PAW file is pslibrary's, regenerated with an added f projector that was set by agreement with VASP."], "structure": {"cell": {"a": 3.717, "c": 9.913}, "sites": [["Pr", "2a", 0, 0, 0], ["Ni", "4d", 0, 0.5, 0.25], ["B", "4e", 0, 0, 0.3491], ["C", "2b", 0, 0, 0.5]], "relaxed_in": "r²SCAN", "starting_structure": "a calculated one from the Materials Project"}, "values": {"has_imaginary_modes": false, "highest_frequency_cm-1": 1252, "optical_frequencies_at_gamma_cm-1": [137, 137, 156, 190, 229, 229, 370, 404, 404, 458, 458, 460, 460, 831, 1247], "frequencies_at_zone_boundary_cm-1": {"q = (0, 0, 1)": [94, 94, 96, 96, 110, 209, 219, 219, 221, 316, 404, 404, 423, 423, 493, 493, 819, 1250], "q = (1/2, 1/2, 0)": [98, 141, 148, 173, 180, 188, 188, 189, 252, 347, 419, 427, 432, 479, 505, 515, 807, 1240], "q = (1/2, 0, 1/2)": [102, 127, 140, 161, 168, 176, 205, 207, 216, 340, 420, 442, 443, 455, 502, 503, 812, 1251]}, "dispersion_cm-1": {"(ζ, 0, 0)": {"ζ = 0": [0, 0, 0, 137, 137, 156, 190, 229, 229, 370, 404, 404, 458, 458, 460, 460, 831, 1247], "ζ = 1/4*": [69, 77, 127, 146, 149, 158, 194, 213, 224, 363, 412, 422, 454, 461, 479, 479, 824, 1249], "ζ = 1/2": [105, 126, 143, 160, 170, 174, 202, 209, 211, 338, 421, 442, 443, 455, 503, 504, 812, 1251], "ζ = 3/4*": [84, 114, 123, 132, 142, 205, 206, 215, 224, 317, 418, 429, 434, 438, 495, 500, 813, 1248], "ζ = 1": [94, 94, 96, 96, 110, 209, 219, 219, 221, 316, 404, 404, 423, 423, 493, 493, 819, 1250]}, "(ζ, ζ, 0)": {"ζ = 0": [0, 0, 0, 137, 137, 156, 190, 229, 229, 370, 404, 404, 458, 458, 460, 460, 831, 1247], "ζ = 1/8*": [48, 54, 95, 142, 148, 153, 191, 218, 229, 367, 408, 417, 452, 465, 466, 474, 828, 1248], "ζ = 1/4": [88, 101, 146, 152, 155, 183, 193, 196, 228, 358, 414, 436, 440, 476, 483, 498, 819, 1246], "ζ = 3/8*": [102, 131, 157, 157, 167, 182, 191, 216, 232, 350, 417, 430, 442, 480, 499, 507, 811, 1242], "ζ = 1/2": [98, 141, 148, 173, 180, 188, 188, 189, 252, 347, 419, 427, 432, 479, 505, 515, 807, 1240]}, "(0, 0, ζ)": {"ζ = 0": [0, 0, 0, 137, 137, 156, 190, 229, 229, 370, 404, 404, 458, 458, 460, 460, 831, 1247], "ζ = 1/4*": [26, 26, 47, 135, 135, 159, 197, 228, 228, 358, 405, 405, 448, 448, 473, 473, 831, 1247], "ζ = 1/2": [50, 50, 85, 128, 128, 174, 211, 225, 225, 333, 406, 406, 437, 437, 485, 485, 829, 1248], "ζ = 3/4*": [73, 73, 104, 114, 114, 198, 219, 221, 221, 318, 405, 405, 428, 428, 492, 492, 822, 1249], "ζ = 1": [94, 94, 96, 96, 110, 209, 219, 219, 221, 316, 404, 404, 423, 423, 493, 493, 819, 1250]}}, "density_of_states": {"bin_width_cm-1": 100, "percent_of_modes": [6, 31, 14, 6, 28, 5, 0, 0, 6, 0, 0, 0, 6]}, "mean_frequency_cm-1": 367, "mean_frequency_by_element_cm-1": {"Pr": 130, "Ni": 197, "B": 534, "C": 611}, "debye_temperature_of_the_mean_frequency_K": 704, "widest_gap_cm-1": 405, "branch_groups": [{"branches": 9, "range_cm-1": [0, 252], "kinetic_energy_percent": {"Ni": 62, "Pr": 33}}, {"branches": 1, "range_cm-1": [315, 370], "kinetic_energy_percent": {"B": 49, "C": 26, "Ni": 25}}, {"branches": 6, "range_cm-1": [404, 515], "kinetic_energy_percent": {"B": 64, "C": 32}}, {"branches": 1, "range_cm-1": [803, 831], "kinetic_energy_percent": {"B": 100}}, {"branches": 1, "range_cm-1": [1236, 1252], "kinetic_energy_percent": {"C": 65, "B": 35}}], "zero_point_energy_meV_per_atom": 68.3, "vibrational_free_energy_meV_per_atom": {"50 K": 68, "100 K": 67, "200 K": 57, "298 K": 39, "600 K": -51, "1000 K": -225}, "vibrational_entropy_J_per_K_mol_atoms": {"50 K": 1.2, "100 K": 5.2, "200 K": 13.7, "298 K": 20.7, "600 K": 35.5, "1000 K": 47.6}, "isochoric_heat_capacity_J_per_K_mol_atoms": {"50 K": 3.2, "100 K": 8.8, "200 K": 15.7, "298 K": 19.1, "600 K": 22.8, "1000 K": 24.1}, "isochoric_specific_heat_at_298_K_J_per_g_K": 0.393, "mean_on_site_force_constant_N_per_m": {"Pr": 162, "Ni": 148, "B": 219, "C": 348}, "rms_displacement_along_one_axis_at_298_K_Å": {"Pr": 0.067, "Ni": 0.07, "B": 0.079, "C": 0.074}, "rms_displacement_along_one_axis_at_0_K_Å": {"Pr": 0.032, "Ni": 0.04, "B": 0.06, "C": 0.056}, "rms_displacement_by_axis_at_298_K_Å": {"Pr": {"c": 0.078, "perpendicular to c": 0.06}, "Ni": {"c": 0.069, "perpendicular to c": 0.071}, "B": {"c": 0.081, "perpendicular to c": 0.079}, "C": {"c": 0.077, "perpendicular to c": 0.073}}}, "ground_state": {"method": "r²SCAN", "program": "our DFT code", "energy_above_hull_meV_per_atom": 0, "magnetic_order_without_4f_moments": "none"}, "notes_on_the_results": {"notes": ["The zone's boundary is listed only where a wave doubles the cell. The softest mode there has 89% of its kinetic energy on Ni and 11% on B, and moves the atoms mostly perpendicular to c. Ni moves furthest."]}, "run_times": {"this_property": ["Our DFT code, r²SCAN single point (6 atoms, 2,048 k-points): 19 s on 4 vCPUs (Intel Xeon).", "Our DFT code, r²SCAN single point, 41 runs: from 10 s (6 atoms, 2,048 k-points) to 3.0 min (24 atoms, 512 k-points) on 16 vCPUs, summing to 46 min.", "phonopy, phonon spectrum and thermal properties from given force constants (6 atoms): 2 s on 4 vCPUs (AMD EPYC).", "phonopy, phonon density of states from given force constants (6 atoms): 2 s on 4 vCPUs (AMD EPYC).", "phonopy, phonon dispersion from given force constants (6 atoms): 2 s on 4 vCPUs (AMD EPYC).", "Together these used 12 vCPU-hours."]}}